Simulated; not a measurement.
{"formula": "GeAs2O4", "space_group": "P2_1/c", "property": "point defect", "of": {"defect": "Ge vacancy"}, "method": {"name": "HSE06 supercell at one k-point, with the atoms held where r²SCAN left them after a search in PBEsol, and corrected for its size", "program": "VASP 6.6.1, with our DFT code for the band gap and the permittivities, and pydefect 0.10.1 for the correction", "known_error": "This sort of defect wasn't checked systematically, but donors' levels deeper than 0.1 eV were 0.3 eV from measured ones on average, and anion vacancies' 0.5 eV; it binds localised holes less deeply than our study in r²SCAN, by up to 2 eV in the widest gaps."}, "notes": ["Charges from +2 to −2 were calculated, in a supercell of 84 atoms whose images lie 10.5 Å apart. There, at one mean-value k-point, away from Γ, VASP relaxed 34 defect structures with PBEsol, and then, with r²SCAN, the best at each charge that the defect held. A relaxation stops, often at its first step in the second functional, once it is predicted to gain under 4 meV more in the first or 8 meV in the second, and that gain is counted. One that runs out of steps may have up to 50 meV left. The size correction (after Kumagai and Oba) uses a static permittivity of 7.8 to 16.6 by axis.", "Only the nearest neighbours are listed, so longer bonds may be left out.", "The remaining notes are on the crystal's structure and ground state.", "The gap in r²SCAN is typically 20 to 30% too narrow, by our tests."], "caution": "Some of these results are doubtful; see the notes after them.", "values": {"host_band_gap_eV": 3.98, "stable_charges": null, "transition_levels": [{"charges": "+2/0", "above_valence_band_eV": null, "below_conduction_band_eV": null}, {"charges": "0/-2", "above_valence_band_eV": 1.69, "below_conduction_band_eV": 2.29}]}, "structure": {"cell": {"a": 6.948, "b": 11.802, "c": 5.835, "beta": 110.27}, "sites": [["Ge", "4e", 0.0034, 0.1766, 0.4376], ["As", "4e", 0.2713, 0.5867, 0.7144], ["As", "4e", 0.3775, 0.1403, -0.0005], ["O", "4e", 0.1661, 0.703, 0.5212], ["O", "4e", 0.1737, 0.2269, 0.8097], ["O", "4e", 0.2173, 0.0172, 0.972], ["O", "4e", 0.4613, 0.1056, 0.7471]], "relaxed_in": "r²SCAN", "starting_structure": "a guess, made by putting other elements into another crystal's structure, and relaxing or resizing it with learned potentials"}, "ground_state": {"method": "r²SCAN", "program": "our DFT code", "energy_above_hull_meV_per_atom": 147, "magnetic_order": "none"}, "notes_on_the_results": {"notes": ["VASP then ran HSE06 on five of the defect's structures and on the perfect cell, with the atoms held. Those are the states that were stable in r²SCAN or might become so, and the hybrid hasn't tested any other charge. The valence-band top is the perfect cell's highest level, moved by r²SCAN's step from its k-point to the true top, and the gap of 4.0 eV is HSE06's by our DFT code.", "The study in r²SCAN has these doubts. At a charge of +2, but for the move of the valence-band top to HSE06's, holes are bound hardly more deeply than in the perfect crystal, if at all, and may lie on the host. So that charge isn't counted. By this method a hole also traps itself in the perfect crystal, by 0.59 eV, so no more than the rest of its depth binds it to the defect. Whether a charge more positive than 0 is stable isn't known, since that turns on an energy that this method can't give. The hybrid ran only on its structures, so a level beside a charge of +2 isn't settled here either.", "As the Fermi level rises through the gap, the defect's charge seems to go from +2 to 0, then −2. (+2/0) isn't settled: at a charge of +1, its electron might trap itself in so polar a crystal, and no distortion that would trap it was calculated. Whatever that state's energy, the charges +2 and 0 cross 1.14 eV above the valence-band top and 2.85 eV below the conduction-band bottom. The charge of 0 may not be stable at all, since the state at a charge of +1 may lie lower. (0/−2) lies 1.69 eV above the valence-band top and 2.29 eV below the conduction-band bottom. It takes more than one electron at once (negative U), and there the charge −1 lies 0.38 eV higher.", "Counting from the valence-band top, the study from r²SCAN's energies, in the same gap, has (+2/0) unsettled at 0.99 eV; (0/−1) unsettled at 1.36 eV; (−1/−2) at 1.67 eV. That study's energy at a charge of −1 isn't plain r²SCAN's, whose self-interaction tends to spread a carrier. The trapped hole's energy is taken from its orbital, as calculated in the same structure without that carrier. Not all of that study's levels are settled.", "At a charge of −2, its 3 nearest O (at first 1.91 to 2.17 Å away) move by up to 0.5 Å outwards. At a charge of 0, one O atom nearby moves 2.0 Å away from the site, and then has 1 Ge at 1.75 Å and 1 As at 1.84 Å. At a charge of +2, one O atom nearby moves 2.2 Å away from the site, and then has 1 Ge at 1.75 Å and 1 As at 1.83 Å, while one other O atom moves 2.0 Å away from the site.", "With self-interaction taken out, the study in r²SCAN traps a hole 1.67 eV from the valence-band top, at a charge of −1. Methods can differ by half an eV or more on such a carrier, even on one structure.", "At a charge of +2 at least one starting structure didn't settle, or rearranged the whole cell, and is left out. At a charge of 0 or above, the vacancy's holes can bond the anions around it in many ways. So further starting structures brought those anions together, or moved one towards the empty site. The most promising new structures, if any, were also relaxed in r²SCAN, and count where it finds them clearly lower. A still lower one isn't ruled out.", "HSE06 often makes so wide a gap too narrow, by a few tenths of an eV or, in the widest, by over 2 eV, so levels may lie further from one edge or both than is given, and one just inside the true gap may be missed."]}, "run_times": {"this_property": ["Our DFT code, r²SCAN single point (28 atoms, 24 k-points): 35 s on 4 vCPUs (Intel Xeon).", "Our DFT code, HSE06 single point with band energies (28 atoms, 12 k-points, bands at 4 k-points): 1.8 min on 16 vCPUs (AMD EPYC).", "Our DFT code, r²SCAN single point with band energies (28 atoms, 48 k-points, bands at 4 k-points): 14 s on 16 vCPUs (Intel Xeon).", "Our DFT code, r²SCAN DFPT Γ-point phonons, permittivity and Born charges with their ground state (28 atoms, 24 k-points, further k-points of its own for the field's response): 50 s on 16 vCPUs (AMD EPYC).", "pydefect, finite-size charge corrections, 41 runs: 2 to 6 s each on 4 vCPUs, summing to 1.9 min.", "Its runs, timed or not, include those on the perfect crystal, and the semilocal search for the defect's structures."]}}